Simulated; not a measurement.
{"formula": "CaRuIrGa2", "space_group": "P4/nmm", "property": "optical response and colour of a metal", "method": {"name": "r²SCAN", "program": "dft", "known_error": "In our tests on 21 metals, its reflectance near 633 nm missed the measured one by 4 percentage points in the median, but by 19 to 28 in copper, TiN and AuAl₂, and in an earlier test by 38 in VN."}, "notes": ["The spectrum is that of independent particles, without local fields or spin–orbit coupling. The free electrons' damping isn't calculated, but taken as 0.1 eV. The transitions between bands are smeared by 0.1 eV, and their lifetimes, which would smooth peaks and dips, are left out.", "A reflectance is a flat surface's at normal incidence, and the colour is that of its mirror reflection in daylight. They and ε are means over polarisations. The film is free-standing and has that mean ε, and the sunlight is AM1.5G. The sphere is far smaller than the wavelength, and a value for a range is a mean over photon energy.", "These are the figures of the magnetic order that is given, and can change much with that order. The plasma energy and colour can be far off if the moments are false.", "The lowest plasmon is taken as the first energy at which ε₁ rises through zero with an ε₂ under 2, or under 5 if that zero is sharp. The strongest peak of energy loss can lie far higher. Over 8 eV ε₁ often grazes zero, so the plasmon can be many eV wide, and another zero could have counted. Its energy hasn't been tested against measurement.", "The remaining notes are on the crystal's structure and ground state.", "The magnetic orders were compared without spin–orbit coupling, which is strong on Ru, and can change which is lowest.", "r²SCAN can give a metal moments that are too large, or that the real one lacks, and can choose the wrong order."], "caution": "The crystal's structure or ground state is in some doubt; see the notes after the results.", "values": {"unscreened_plasma_energy_of_free_electrons_eV": 4.16, "least_unscreened_plasma_energy_over_polarisations_eV": 3.23, "polarisation_of_plasmon_and_onset": "across c", "lowest_plasmon_eV": 14.64, "interband_onset_eV": null, "reflectance_percent": {"450 nm": 56, "550 nm": 62, "633 nm": 64, "650 nm": 65}, "permittivity_at_633_nm": {"ε1": -9.3, "ε2": 21}, "interband_ε2": {"0.5 eV": 54, "0.75 eV": 49, "1 eV": 44, "1.25 eV": 39, "1.5 eV": 31, "2 eV": 20, "3 eV": 11, "5 eV": 5.1}, "plasmonic_quality_−ε1/ε2_at_633_nm": 0.44, "colour_CIELAB": {"L*": 83, "a*": 0, "b*": 5, "C*": 5}, "sunlight_absorbed_by_an_opaque_piece_percent": 36, "daylight_through_a_10_nm_film_percent": 23, "width_of_hyperbolic_range_eV": 0.0, "absorption_of_a_small_sphere_in_water_um2_per_um3": {"400 to 700 nm": 17, "700 to 1350 nm": 4.1}, "mean_interband_ε2_from_800_to_2500_nm": 43}, "structure": {"origin_choice": 2, "cell": {"a": 4.083, "c": 10.837}, "sites": [["Ca", "2c", 0.25, 0.25, 0.2492], ["Ru", "2a", 0.75, 0.25, 0], ["Ir", "2c", 0.25, 0.25, 0.6327], ["Ga", "2b", 0.75, 0.25, 0.5], ["Ga", "2c", 0.25, 0.25, 0.862]], "relaxed_in": "r²SCAN", "starting_structure": "a calculated one from the Open Quantum Materials Database"}, "ground_state": {"method": "r²SCAN", "program": "dft", "energy_above_hull_meV_per_atom": 83, "magnetic_order": "ferromagnetic", "kind_of_order_is_decided_in_this_method": false}, "notes_on_the_results": {"notes": ["The free electrons' plasma energy is 4.16 eV (4.6 across c and 3.2 along c). The plasmon is given for light polarised across c, where the crystal conducts best. That polarisation's ε₁ first rises through zero at 5.76 eV, but with an ε₂ of 3.8 that is too damped to count as a plasmon. With such a loss a zero counts only if its width is under a fifth of its energy, and this one's width is 4.98 eV. The lowest zero that is sharp, or has little loss, is the plasmon at 14.64 eV.", "For light polarised across c, the ε₂ of the transitions between bands is already over 1 at 0.3 eV, the lowest energy that is looked at, so no onset is given. A clear window, in which it stays under 1 just above the plasmon, is looked for only where the plasmon lies under 5 eV.", "At 633 nm, depending on the polarisation, it reflects 65% across c and 62% along c, a contrast of 3 points.", "The absorption of a small sphere of it in water has no strong, clear peak between 0.5 and 5 eV, but rises to 84 μm² per μm³ by 5 eV. The sphere's plasmon needs ε₁ near −3.5 and a small ε₂.", "From 0.45 eV to 1.19 eV, ε₁ is negative for one polarisation and positive for another, and that is the widest of several such stretches. But to count as hyperbolic it has to be larger in size than ε₂ in both, and no such range is 0.05 eV wide. Within that stretch it comes nearest at 0.60 eV, where ε is −26 + 59i across c and 17 + 64i along c.", "The remaining notes are on the crystal's structure and ground state.", "The magnetic order is undecided, since the lowest states are too close to rank with confidence."]}, "run_times": {"this_property": ["r²SCAN single point with independent-particle optics (10 atoms, 576 k-points, 158 bands, k·p interpolation between the k-points, spin-polarised): 1.8 min on 16 vCPUs (Intel Xeon)."]}}